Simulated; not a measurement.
{"formula": "CeGdO2Te", "space_group": "I4mm", "property": "band gap", "method": {"name": "HSE06, without phonons or spin–orbit coupling", "program": "dft", "known_error": "We have no test on such magnets, and in our tests on 44 magnetic insulators of 3d metals HSE06 missed the measured gap by 0.7 eV on average."}, "notes": ["Whether the gap is direct is judged in the zone of the magnetic cell, which is twice as large as the crystal's primitive cell and folds its bands.", "Spin–orbit coupling, which is left out, splits a partly filled f shell, and may change this gap markedly.", "The remaining notes are on the crystal's structure and ground state.", "r²SCAN leaves the 4f electron of trivalent Ce at the Fermi level, which can make an insulator a metal. A partly filled 4f shell has several states in r²SCAN, and a calculation can end in one that is up to 0.1 eV per atom above the lowest.", "r²SCAN can choose the wrong magnetic order, or give one to a crystal that really has none."], "caution": "The crystal's structure or ground state is in some doubt; see the notes after the results.", "structure": {"cell": {"a": 4.019, "c": 12.793}, "sites": [["Ce", "2a", 0, 0, 0], ["Gd", "2a", 0, 0, 0.3196], ["O", "4b", 0, 0.5, 0.4055], ["Te", "2a", 0, 0, 0.6617]], "relaxed_in": "r²SCAN", "starting_structure": "a calculated one from the Open Quantum Materials Database"}, "values": {"band_gap_eV": 2.4, "gap_type": "indirect", "least_direct_gap_eV": 2.45, "band_gap_with_spin_orbit_eV": null}, "ground_state": {"method": "r²SCAN", "program": "dft", "energy_above_hull_meV_per_atom": 7, "band_gap_eV": 0.69, "band_gap_with_spin_orbit_eV": 0.65, "magnetic_order": "antiferromagnetic"}, "notes_on_the_results": {"notes": ["HSE06 with spin–orbit coupling isn't set up here for magnets. The change that the coupling makes in r²SCAN would leave a gap of 2.36 eV, but what it does to this partly filled shell there needn't hold in HSE06.", "The remaining notes are on the crystal's structure and ground state.", "In its magnetic order, a distortion strains the crystal by up to 0.3% and shifts atoms by up to 0.03 Å, which is averaged out in the structure that is given."]}, "run_times": {"this_property": ["HSE06 single point with band energies, with its SCF unconverged, 2 runs (10 atoms, 36 k-points, spin-polarised): 22 s (bands at 1 k-point) and 23 s (bands at 5 k-points) on 16 vCPUs (AMD EPYC).", "HSE06 single point with band energies, 2 runs (10 atoms, 36 k-points, spin-polarised): 6.4 min (bands at 1 k-point) and 13 min (bands at 5 k-points) on 16 vCPUs.", "Together these used 5.5 vCPU-hours."]}}